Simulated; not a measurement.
{"formula": "MnCoGe", "space_group": "P-62m", "property": "magnetic ground state among collinear orders", "method": {"name": "r²SCAN", "program": "dft", "known_error": "On metals of V to Ni other than oxides and halides in our tests, it told rightly whether a magnet has a net moment or is an antiferromagnet in 82 of 96, made strong magnets' net moments 14% too large on average, and gave moments to 13 of 22 that have no magnetic order. Its competing phases and elements may have used any of our builds. Put on one zero, their energies agreed within 0.13 meV per atom in nine of ten, but about one magnetic run in fifty ended in another state."}, "notes": ["The moments are spins alone, and a site's is that within a sphere whose radius is about 0.4 of its atom's shortest bond.", "A label such as Co1 counts that element's sites, in the structure's order.", "The polarisation is averaged over about 0.1 eV.", "Moments that are too large can reverse the polarisation's sign, as they do in iron.", "r²SCAN puts the magnetic metals Cr, Fe and Co too low in energy beside many of their compounds, so one that has been made can seem unstable, most of all where that element is among its competing phases.", "In our tests r²SCAN made most magnetic metals' net moments too large, a few by over half. A weak moment can be several times too large, and even a large one may not be real.", "r²SCAN's large moments on Mn made several metals' volumes over 5% too large in our tests."], "caution": "Some of these results are doubtful; see the notes after them.", "structure": {"cell": {"a": 6.737, "c": 2.899}, "sites": [["Mn", "3f", 0.3791, 0, 0], ["Co", "1a", 0, 0, 0], ["Co", "2d", "1/3", "2/3", 0.5], ["Ge", "3g", 0.7103, 0, 0.5]], "relaxed_in": "r²SCAN", "starting_structure": "a calculated one from the Alexandria database"}, "values": {"magnetic_order": "ferromagnetic", "kind_of_order_is_decided_in_this_method": true, "net_moment_μB_per_formula_unit": 4.12, "magnetisation_T": 1.26, "site_moments_μB": {"Mn": 3.39, "Co1": 0.57, "Co2": 1.15, "Ge": -0.09}, "spin_polarisation_at_fermi_level_percent": 0, "list_of_orders": [{"order": "parallel spins", "energy_meV_per_magnetic_atom": 0}, {"order": "spins opposed in all of the Mn–Mn pairs at 2.90 Å and none at 3.65 Å", "energy_meV_per_magnetic_atom": 73}, {"order": "spins opposed in none of the Mn–Mn pairs at 2.90 Å and 2/3 at 3.65 Å", "energy_meV_per_magnetic_atom": 101}, {"order": "spins opposed in all of the Mn–Mn pairs at 2.90 Å and 2/3 at 3.65 Å", "energy_meV_per_magnetic_atom": 126}]}, "measured": ["Measured on MnCoGe (Pnma): net moment 1.38 μB/atom.", "Measured on MnCoGe (hexagonal Ni2In-type, P63/mmc): ordered moment 2.4 μB (for Mn, NMR).", "Measured on MnCoGe (orthorhombic TiNiSi-type, Pnma): saturation moment per atom 1.287 μB (literature measurement).", "Measured on MnCoGe (Pnma): saturation moment per atom 1.387 μB (polycrystal, 5 K, SQUID magnetometry).", "Measured on MnCoGe (TiNiSi type, Pnma): saturation moment per atom 1.29 μB.", "Measured on MnCoGe (Pnma): saturation moment per atom 1.29 μB (polycrystal, 2 K, magnetometry to 7 T)."], "ground_state": {"method": "r²SCAN", "program": "dft", "energy_above_hull_meV_per_atom": 83}, "notes_on_the_results": {"notes": ["By their coarse meshes of k-points, the list's energies can be several meV off.", "The crystal lies 83 meV per atom above another structure of this formula, one built by analogy with a form of MnRhGe, in space group Ima2.", "Another structure of this formula, one from the Materials Project in space group Pnma, lies 62 meV per atom below the crystal.", "This is the lowest state found from 14 collinear starts. The list's distances and energies, per Mn or Co atom, are from rougher runs with fewer k-points, on the structure relaxed from parallel spins. With the two compared states relaxed and with the full k-points, the best other state lies 59 meV per Mn or Co atom higher.", "It isn't a half-metal: the minority spin has a gap of 0.35 eV, but the Fermi level lies 0.13 eV below it."]}}